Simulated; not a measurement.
{"series": "Core levels after adsorption of the compounds MCl3 on bare CoSi₂(111), ending in a Si–Co–Si trilayer", "what_changes": "the central atom M", "about": "These values are gathered from the members' own records, and the series may have further members that aren't given here. A pair of members is compared in the methods that have both. The methods disagree on it if two put it in opposite orders, each by more than any stated margin, and it's otherwise too close to tell if one is within that margin. Signs are counted likewise. A percentage is null where the mean size is within the margin. Agreement between methods doesn't show that they're right.", "quantities": [{"quantity": "shift of the named atom's line from the free molecule's, in eV", "methods_and_checks": ["Plane-wave PAW DFT in VASP 6.6.1, as the difference of total energies with and without a core hole, corrected on a surface for the hole's periodic images. Each functional takes the same structure, which r²SCAN+rVV10 in our DFT code relaxed, mostly from a learned potential's proposal. Each element's binding energies are tied to one measured line, so the functionals' agreement on their size shows little, and it's their changes between members that test them. The runs have a frozen core, and on our test molecules r²SCAN's 2p shifts of Al, Si, P and S were on average 6 to 7% larger than all-electron PySCF's, by up to 0.6 eV, and some metals' were off by as large a share or more. A small shift whose initial- and final-state parts nearly cancel can be off by a larger one. A member with unlike atoms of an element gives the sort that its note names. Unless the quantity names an element, that atom can be of another element from one member to the next, as the one that binds comes first. Outside metals each face has its own zero, its vacuum level, so a change of binding energy between faces includes that of their potentials, and spectra wouldn't show it as it stands. Members can differ in their site and coverage, and their own records have the known errors."], "members": [{"member": "BCl3", "note": "1s of B in BCl3, bonded to 3 Cl, and to Co of the surface; counted from free BCl3's B bonded to 3 Cl; its sort is unchecked against measurements", "r²SCAN": -2.84, "RPBE": -2.82, "PBEsol": -2.71}, {"member": "AlCl3", "note": "2p3/2 of Al in AlCl3, bonded to 3 Cl, and to Co of the surface; counted from free AlCl3's Al bonded to 3 Cl; its sort is unchecked against measurements", "r²SCAN": -3.21, "RPBE": -3.25, "PBEsol": -3.19}, {"member": "PCl3", "note": "2p3/2 of P in PCl3, bonded to 3 Cl, and to Co of the surface; counted from free PCl3's P bonded to 3 Cl; its sort is unchecked against measurements", "r²SCAN": -2.29, "RPBE": -2.43, "PBEsol": -2.37}, {"member": "InCl3", "note": "3d5/2 of In in InCl3, bonded to 3 Cl, and to Co and Si of the surface; counted from free InCl3's In bonded to 3 Cl; its sort is unchecked against measurements", "r²SCAN": -3.3, "RPBE": -3.38, "PBEsol": -3.35}], "agreement": {"margin": 0.1, "all methods": {"on_each_member's_sign": {"agree": 4, "disagree": 0}, "on_each_pair's_order": {"agree": 5, "disagree": 0, "too_close_to_tell": 1}}, "RPBE against r²SCAN": {"on_each_member's_sign": {"agree": 4, "disagree": 0}, "on_each_pair's_order": {"agree": 5, "disagree": 0, "too_close_to_tell": 1}, "mean_difference": -0.06, "mean_absolute_difference_as_percent_of_the_mean_size": 2.4, "mean_absolute_difference_in_changes_between_members_as_percent_of_their_mean_size": 15.3}, "PBEsol against r²SCAN": {"on_each_member's_sign": {"agree": 4, "disagree": 0}, "on_each_pair's_order": {"agree": 5, "disagree": 0, "too_close_to_tell": 1}, "mean_difference": 0.005, "mean_absolute_difference_as_percent_of_the_mean_size": 2.4, "mean_absolute_difference_in_changes_between_members_as_percent_of_their_mean_size": 20.6}}}, {"quantity": "Cl 2p3/2 binding energy from the Fermi level, in eV", "methods_and_checks": ["Plane-wave PAW DFT in VASP 6.6.1, as the difference of total energies with and without a core hole, corrected on a surface for the hole's periodic images. Each functional takes the same structure, which r²SCAN+rVV10 in our DFT code relaxed, mostly from a learned potential's proposal. Each element's binding energies are tied to one measured line, so the functionals' agreement on their size shows little, and it's their changes between members that test them. The runs have a frozen core, and on our test molecules r²SCAN's 2p shifts of Al, Si, P and S were on average 6 to 7% larger than all-electron PySCF's, by up to 0.6 eV, and some metals' were off by as large a share or more. A small shift whose initial- and final-state parts nearly cancel can be off by a larger one. A member with unlike atoms of an element gives the sort that its note names. Unless the quantity names an element, that atom can be of another element from one member to the next, as the one that binds comes first. Outside metals each face has its own zero, its vacuum level, so a change of binding energy between faces includes that of their potentials, and spectra wouldn't show it as it stands. Members can differ in their site and coverage, and their own records have the known errors."], "members": [{"member": "BCl3", "note": "2p3/2 of Cl in BCl3, bonded to B, and to Si of the surface; its sort is unchecked against measurements", "r²SCAN": 199.37, "RPBE": 199.38, "PBEsol": 199.41}, {"member": "AlCl3", "note": "2p3/2 of Cl in AlCl3, bonded to Al, and to Si of the surface; its sort is unchecked against measurements", "r²SCAN": 199.03, "RPBE": 199.03, "PBEsol": 199.06}, {"member": "PCl3", "note": "2p3/2 of Cl in PCl3, bonded to P; its sort is unchecked against measurements", "r²SCAN": 199.01, "RPBE": 199.0, "PBEsol": 199.03}, {"member": "GaCl3", "note": "2p3/2 of Cl in GaCl3, bonded to Ga, and to Si of the surface; its own record has a doubt; its sort is unchecked against measurements", "r²SCAN": 198.69, "RPBE": 198.71, "PBEsol": 198.73}, {"member": "InCl3", "note": "2p3/2 of Cl in InCl3, bonded to In, and to Si of the surface; its sort is unchecked against measurements", "r²SCAN": 198.6, "RPBE": 198.62, "PBEsol": 198.64}], "agreement": {"margin": 0.1, "all methods": {"on_each_member's_sign": {"agree": 5, "disagree": 0}, "on_each_pair's_order": {"agree": 8, "disagree": 0, "too_close_to_tell": 2}}, "RPBE against r²SCAN": {"on_each_member's_sign": {"agree": 5, "disagree": 0}, "on_each_pair's_order": {"agree": 8, "disagree": 0, "too_close_to_tell": 2}, "mean_difference": 0.008, "mean_absolute_difference_as_percent_of_the_mean_size": 0.0, "mean_absolute_difference_in_changes_between_members_as_percent_of_their_mean_size": 4.3}, "PBEsol against r²SCAN": {"on_each_member's_sign": {"agree": 5, "disagree": 0}, "on_each_pair's_order": {"agree": 8, "disagree": 0, "too_close_to_tell": 2}, "mean_difference": 0.034, "mean_absolute_difference_as_percent_of_the_mean_size": 0.0, "mean_absolute_difference_in_changes_between_members_as_percent_of_their_mean_size": 2.7}}}, {"quantity": "shift from the substrate's own line, of a surface atom that the species has changed, in eV", "methods_and_checks": ["Plane-wave PAW DFT in VASP 6.6.1, as the difference of total energies with and without a core hole, corrected on a surface for the hole's periodic images. Each functional takes the same structure, which r²SCAN+rVV10 in our DFT code relaxed, mostly from a learned potential's proposal. Each element's binding energies are tied to one measured line, so the functionals' agreement on their size shows little, and it's their changes between members that test them. The runs have a frozen core, and on our test molecules r²SCAN's 2p shifts of Al, Si, P and S were on average 6 to 7% larger than all-electron PySCF's, by up to 0.6 eV, and some metals' were off by as large a share or more. A small shift whose initial- and final-state parts nearly cancel can be off by a larger one. A member with unlike atoms of an element gives the sort that its note names. Unless the quantity names an element, that atom can be of another element from one member to the next, as the one that binds comes first. Outside metals each face has its own zero, its vacuum level, so a change of binding energy between faces includes that of their potentials, and spectra wouldn't show it as it stands. Members can differ in their site and coverage, and their own records have the known errors."], "members": [{"member": "BCl3", "note": "2p3/2 of surface Co bonded to 7 Si, and to B of the species; its sort is unchecked against measurements", "r²SCAN": 0.39, "RPBE": 0.35, "PBEsol": 0.34}, {"member": "AlCl3", "note": "2p3/2 of surface Co bonded to 7 Si, and to Al of the species; its sort is unchecked against measurements", "r²SCAN": 0.2, "RPBE": 0.17, "PBEsol": 0.16}, {"member": "PCl3", "note": "2p3/2 of surface Co bonded to 7 Si, and to P of the species; its sort is unchecked against measurements", "r²SCAN": 0.2, "RPBE": 0.16, "PBEsol": 0.17}, {"member": "GaCl3", "note": "2p3/2 of surface Co bonded to 7 Si, and to Ga of the species; its own record has a doubt; its sort is unchecked against measurements", "r²SCAN": 0.12, "RPBE": 0.09, "PBEsol": 0.1}, {"member": "InCl3", "note": "2p3/2 of surface Co bonded to 7 Si, and to In of the species; its sort is unchecked against measurements", "r²SCAN": 0.0, "RPBE": -0.02, "PBEsol": -0.02}], "agreement": {"margin": 0.1, "all methods": {"on_each_member's_sign": {"agree": 3, "disagree": 0, "too_close_to_tell": 2}, "on_each_pair's_order": {"agree": 7, "disagree": 0, "too_close_to_tell": 3}}, "RPBE against r²SCAN": {"on_each_member's_sign": {"agree": 3, "disagree": 0, "too_close_to_tell": 2}, "on_each_pair's_order": {"agree": 7, "disagree": 0, "too_close_to_tell": 3}, "mean_difference": -0.032, "mean_absolute_difference_as_percent_of_the_mean_size": 17.6, "mean_absolute_difference_in_changes_between_members_as_percent_of_their_mean_size": 5.8}, "PBEsol against r²SCAN": {"on_each_member's_sign": {"agree": 3, "disagree": 0, "too_close_to_tell": 2}, "on_each_pair's_order": {"agree": 7, "disagree": 0, "too_close_to_tell": 3}, "mean_difference": -0.032, "mean_absolute_difference_as_percent_of_the_mean_size": 17.6, "mean_absolute_difference_in_changes_between_members_as_percent_of_their_mean_size": 9.3}}}]}